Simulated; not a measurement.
{"formula": "CaBi6V4O20", "space_group": "P-1", "property": "refractive index and optical absorption", "method": {"name": "r²SCAN by independent particles, moved to HSE06's gap, without excitons, local fields, phonons or spin–orbit coupling", "program": "dft", "known_error": "In our tests on 54 crystals with direct gaps over 1.2 eV, it missed the refractive index measured below the gap by 3% on average, while Abbe numbers were about a quarter too high, and absorption near the edge was often only half the measured."}, "notes": ["If p, d or f levels of Bi form a band edge, spin–orbit coupling mixes them, which can brighten a weak or forbidden transition, though not one that parity forbids, and can shrink the spread between polarisations.", "The onsets share the error of HSE06's gap. In our tests on 25 oxides of early transition metals to which it gave 2 to 4 eV, HSE06 missed the measured gap, mostly an edge of absorption, by 0.4 eV on average, and was usually too wide.", "Coordinates of k are in the reciprocal axes of the conventional cell.", "The remaining notes are on the crystal's structure and ground state.", "With spin–orbit coupling a gap in r²SCAN is usually too narrow, so it needn't be nearer the real one than the gap without."], "caution": "Some of these results are doubtful; see the notes after them.", "values": {"refractive_index_at_long_wavelengths": 2.22, "electronic_permittivity": 4.92, "refractive_index_at_589_nm": 2.3, "refractive_index_at_589_nm_by_polarisation": {"at 35° from b": 2.25, "at 55° from b": 2.32, "at 29° from a": 2.33}, "birefringence_at_long_wavelengths": 0.066, "birefringence_at_589_nm": 0.08, "abbe_number": 21, "onset_of_direct_absorption_at_1_per_μm_eV": 4.09, "onset_above_band_gap_eV": 0.1, "onset_of_direct_absorption_at_10_per_μm_eV": 4.32, "direct_absorption_at_589_nm_per_μm": 0, "efficiency_of_an_ideal_solar_cell_0.5_μm_thick_by_direct_absorption_percent": 0.0}, "structure": {"cell": {"a": 7.069, "b": 7.882, "c": 9.441, "alpha": 106.35, "beta": 94.35, "gamma": 112.91}, "sites": [["Ca", "1a", 0, 0, 0], ["Bi", "2i", 0.1975, 0.7113, 0.6714], ["Bi", "2i", 0.3491, 0.1334, 0.5214], ["Bi", "2i", 0.4205, 0.7896, 0.0699], ["V", "2i", 0.0553, 0.2704, 0.7635], ["V", "2i", 0.3363, 0.3845, 0.2543], ["O", "2i", 0.0611, 0.8052, 0.4214], ["O", "2i", 0.0961, 0.2243, 0.2652], ["O", "2i", 0.1181, 0.8355, 0.1341], ["O", "2i", 0.1653, 0.5232, 0.8351], ["O", "2i", 0.2462, 0.1882, 0.7595], ["O", "2i", 0.3366, 0.9094, 0.8939], ["O", "2i", 0.3449, 0.2925, 0.0697], ["O", "2i", 0.3565, 0.6188, 0.3082], ["O", "2i", 0.4488, 0.9651, 0.6286], ["O", "2i", 0.4675, 0.6226, 0.6332]], "relaxed_in": "r²SCAN", "starting_structure": "a calculated one from the Materials Cloud three-dimensional crystals database, as copied in the data set Massive Atomic Diversity"}, "ground_state": {"method": "r²SCAN", "program": "dft", "energy_above_hull_meV_per_atom": 0, "magnetic_order": "none"}, "notes_on_the_results": {"notes": ["Every transition is moved up by 0.89 eV, which makes the least direct gap 4.09 eV, as in HSE06. The band gap in HSE06 is 3.98 eV, and without phonons nothing is absorbed between the two.", "The transition across r²SCAN's least direct gap, at a point near k = (0.23, 0.09, −0.35), is weak: its Kane energy 2|p|²/m is 0.13 eV, as a mean over polarisations. The first transition at that point whose mean Kane energy is 1 eV or more lies 1.36 eV higher.", "Some polarisation reaches 1 per μm at 4.09 eV, and at 4.28 eV all of them do, a spread of 0.20 eV. The first polarisation lies at 45° from a and the last at 21° from b, 90° apart.", "Up to 11 eV, the mean ε₂, smoothed, has a peak of 8.3 at 7.6 eV.", "Spin–orbit coupling, which is left out, narrows the least direct gap by 0.26 eV, and may move the onsets by as much.", "The remaining notes are on the crystal's structure and ground state.", "The ground state's band edges weren't searched for again with spin–orbit coupling, so its gap with that may be too wide.", "Without spin–orbit coupling, a wide gap in r²SCAN of an oxide of Bi is typically within about 10% of the measured edge of absorption."]}, "run_times": {"this_property": ["HSE06 single point with band energies (31 atoms, 18 k-points, bands at 4 k-points): 59 s on 16 vCPUs (AMD EPYC).", "r²SCAN single point with independent-particle optics, 2 runs (31 atoms, 48 k-points): 30 s (1 k-point for the optics, 75 empty bands) and 10 min (121 empty bands) on 16 vCPUs (AMD EPYC).", "Together these used 3.0 vCPU-hours."]}}